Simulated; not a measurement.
{"formula": "SrIrTeO6", "space_group": "P312", "property": "electric field gradients and quadrupole couplings", "method": {"name": "r²SCAN", "program": "dft", "known_error": "These runs use the DFT code's usual PAW data, as the ground state did."}, "notes": ["The gradients are for atoms at rest. Vzz is the tensor's principal value of largest size. A coupling is the size of eQVzz/h, for the isotope's tabulated quadrupole moment Q (Stone, IAEA, INDC(NDS)-0833, 2021).", "Spin–orbit coupling is left out, which can move the gradients at and beside Ir and Te. In our tests it moved some heavy elements' by next to nothing, and Bi's in Bi₂Se₃ by over half.", "The gradient at Ir depends on how its open d shell is filled, which spin–orbit coupling, left out here, can change. In our tests on four salts of Fe with nearly degenerate d orbitals, the splittings were mostly 1.6 to 3 times too large.", "The remaining notes are on the crystal's structure and ground state.", "The magnetic orders were compared without spin–orbit coupling, which is strong on Ir, and can change which is lowest.", "r²SCAN can choose the wrong magnetic order, or give one to a crystal that really has none."], "caution": "The crystal's structure or ground state is in some doubt; see the notes after the results.", "structure": {"cell": {"a": 5.256, "c": 5.368}, "sites": [["Sr", "1a", 0, 0, 0], ["Ir", "1d", "1/3", "2/3", 0.5], ["Te", "1f", "2/3", "1/3", 0.5], ["O", "6l", 0.3753, 0.0071, 0.7008]], "relaxed_in": "r²SCAN", "starting_structure": "a calculated one, made by putting other elements into a structure from the Materials Project or the Crystallography Open Database and relaxing it with the learned potential PET-OMat"}, "values": {"sites": {"Sr": {"Vzz_1e21_V_per_m2": -5.22, "asymmetry": 0.2, "isotope": "87Sr", "quadrupole_coupling_size_MHz": 38.5, "highest_NQR_line_MHz": 6.39}, "Ir": {"Vzz_1e21_V_per_m2": -30.8, "asymmetry": 0.31, "Vzz_axis": "at 85° to its shortest bond (to O)", "isotope": "191Ir", "quadrupole_coupling_size_MHz": 608, "highest_NQR_line_MHz": 309}, "Te": {"Vzz_1e21_V_per_m2": 9.97, "asymmetry": 0.09}, "O": {"Vzz_1e21_V_per_m2": -11.7, "asymmetry": 0.76, "isotope": "17O", "quadrupole_coupling_size_MHz": 7.26, "highest_NQR_line_MHz": 2.0}}}, "ground_state": {"method": "r²SCAN", "program": "dft", "energy_above_hull_meV_per_atom": 28, "magnetic_order": "antiferromagnetic", "kind_of_order_is_decided_in_this_method": false}, "notes_on_the_results": {"notes": ["By Löwdin's projections in the DFT code, Ir's d orbitals hold 6.98 electrons, and dxy + dx²−y² − (dxz + dyz)/2 − dz² is −0.55, with z along the axis of Vzz. These counts move charge from anions to cations, so they compare only between sites with like neighbours, and to about 0.03 electron. A positive imbalance makes Vzz more positive, but uneven p orbitals, which aren't counted, often outweigh it.", "The gradient at Ir is less sure than the known error says.", "The gradients are those of the magnetic state, whose order, uneven filling of the orbitals or slight distortion can give a site a gradient or an asymmetry that the structure's symmetry forbids. Where it makes a site's atoms differ, the largest is given. Vzz runs from −11.7 to +8.3 at O. An NQR line leaves out the hyperfine field of that order, which would split it.", "The remaining notes are on the crystal's structure and ground state.", "The magnetic order is undecided, since the lowest states are too close to rank with confidence.", "A distortion to a lower symmetry strains the crystal by up to 1.5% and shifts atoms by up to 0.05 Å, which is averaged out in the structure that is given.", "Without a U, the gap in r²SCAN of a compound with moments on an open d shell can be several times too narrow.", "We don't give the band gap with spin–orbit coupling, which is in doubt."]}, "run_times": {"this_property": ["r²SCAN single point with electric field gradients (18 atoms, 147 k-points, spin-polarised): 2.5 min on 4 vCPUs (Intel Xeon).", "r²SCAN single point (18 atoms, 147 k-points, spin-polarised): 22 s on 16 vCPUs (AMD EPYC).", "Together these used 16 vCPU-minutes."]}}